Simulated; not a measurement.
{"material": "amorphous Hf₃₆Sc₂₆Zr₂₃Al₁₅ oxide", "nominal_atomic_percent": {"Al": 5.37, "Hf": 12.88, "O": 64.22, "Sc": 9.3, "Zr": 8.23}, "how_its_cells_were_made": "The learned potential PET-MAD-S 1.6 cooled 6 melts of about 101 atoms (starting temperature 4100 to 4500 K) at 90 to 290 K/ps, with its pressure corrected to DFT's, to 45% of their starting temperature, and then to 300 K in a few ps. VASP, in r²SCAN+rVV10 without spin, then relaxed each glass's atoms and volume at 0 K. Springs kept the hot anions from pairing. So fast a quench leaves more disorder than a real glass has, and the composition may really crystallise or unmix.", "cell": "Number 1 of 6. One cell's values scatter about the glass's.", "atoms_in_the_cell": {"Al": 5, "Hf": 13, "O": 63, "Sc": 9, "Zr": 8}, "structure": {"method": "A learned potential's quench, last relaxed in r²SCAN+rVV10 by our DFT code.", "cubic_cell_side_angstrom": 10.529, "positions_angstrom": {"Al": [[0.16, 4.08, 7.12], [1.89, 2.95, 3.86], [4.54, 0.04, 9.37], [9.33, 2.18, 3.94], [10.17, 8.01, 1.9]], "Hf": [[8.0, 2.27, 7.08], [10.24, 4.86, 1.94], [4.65, 6.46, 4.85], [8.72, 5.35, 4.92], [3.82, 10.28, 5.91], [2.34, 7.27, 7.36], [1.43, 4.13, 9.73], [6.49, 8.9, 7.1], [1.19, 1.02, 8.24], [7.42, 8.03, 3.95], [10.06, 8.88, 6.19], [8.42, 4.04, 9.72], [4.82, 7.18, 9.92]], "O": [[0.08, 7.64, 0.21], [7.4, 6.0, 3.47], [7.89, 5.8, 8.86], [0.43, 7.74, 7.92], [8.03, 1.75, 5.05], [4.15, 2.62, 8.15], [0.54, 1.9, 4.12], [6.27, 10.37, 2.34], [1.52, 3.08, 7.73], [7.78, 4.39, 6.25], [5.34, 9.22, 10.21], [3.07, 8.0, 9.04], [3.0, 9.92, 4.05], [2.87, 5.9, 5.83], [1.31, 5.35, 0.77], [6.35, 7.2, 0.91], [5.09, 4.6, 5.78], [4.92, 10.17, 7.67], [6.85, 3.57, 0.54], [5.0, 1.45, 0.0], [2.15, 5.41, 8.24], [1.25, 2.12, 10.05], [0.12, 5.26, 5.79], [8.77, 1.58, 2.34], [8.96, 7.38, 5.15], [9.3, 3.96, 3.56], [10.18, 4.79, 8.72], [3.18, 2.42, 2.75], [6.43, 6.99, 5.79], [2.89, 3.2, 5.25], [8.52, 8.54, 2.31], [9.81, 2.74, 6.55], [10.35, 6.6, 2.99], [1.28, 8.01, 5.59], [1.49, 4.55, 3.21], [4.02, 8.19, 6.13], [1.14, 8.89, 2.19], [4.7, 5.23, 8.44], [3.34, 7.4, 0.97], [2.2, 0.32, 6.68], [9.98, 9.88, 4.5], [9.09, 2.09, 9.02], [4.81, 5.05, 3.11], [8.32, 8.6, 9.93], [3.17, 3.59, 0.21], [1.02, 1.01, 1.76], [8.59, 5.49, 0.9], [6.2, 2.49, 3.04], [2.75, 0.2, 9.42], [6.8, 9.52, 5.16], [8.48, 8.48, 7.51], [0.16, 10.35, 9.87], [5.96, 7.43, 8.29], [2.98, 6.9, 3.45], [10.0, 3.43, 0.54], [7.98, 0.47, 0.19], [6.89, 3.44, 8.43], [3.24, 10.11, 1.24], [4.95, 1.27, 5.15], [5.39, 7.91, 3.46], [10.2, 0.01, 7.35], [4.88, 5.32, 0.45], [7.38, 0.37, 7.55]], "Sc": [[1.82, 8.96, 0.02], [4.69, 3.18, 4.19], [1.05, 10.45, 3.55], [6.57, 0.76, 4.19], [8.78, 10.29, 8.84], [3.2, 5.4, 1.69], [5.06, 3.54, 9.65], [6.43, 5.51, 7.41], [7.08, 9.09, 0.82]], "Zr": [[3.69, 8.69, 2.57], [9.96, 1.36, 0.58], [9.39, 7.17, 9.14], [6.55, 5.39, 1.69], [3.43, 4.05, 7.07], [2.81, 1.57, 0.87], [6.69, 1.59, 1.33], [1.33, 6.35, 4.45]]}}, "density": {"method": "The volume that VASP's r²SCAN+rVV10 gave after the learned potential's quench.", "known_error": "It was 4% from the measured density (root mean square) in 45 oxide glasses and dense films.", "g_per_cm3": 6.54}, "thermal_conductivity": {"method": "Calculated by the harmonic theory of Allen and Feldman, in r²SCAN+rVV10 without spin, by our plane-wave PAW DFT code. That relaxed the cell's atoms again at its volume, to 0.003 eV/Å, and found its force constants by perturbation theory, at 500 eV and Γ. They were interpolated to 4×4×4 wavevectors, with the long-ranged forces of the Born charges. A mode's diffusivity sums its couplings to the others by the heat flux, and we gave that sum's delta function a Gaussian's standard deviation of 1.2 meV, which is four spacings of the lower half of the modes. The modes have Bose–Einstein statistics, and the structure is frozen at every temperature. Anharmonicity, the long free paths of sound waves, any electrons' heat and a film's interfaces are left out.", "known_error": "It usually reads low, and it failed its check on films. For about 55 bulk oxide glasses at room temperature, it gave a median 0.8 of the measured value, and 0.65 to 1.1 for eight in ten. About a quarter of those were measured as diffusivities, which we multiplied by our own heat capacities. For 19 oxide and nitride films the median was 0.8 too, but that range was 0.5 to 1.6, and it predicted the changes between one laboratory's films no better than assuming none. In–Zn and In–Ga–Zn oxides read 0.45 to 0.75, and no oxide of Hf or Zr could be checked. Other temperatures are nearly unchecked, and the cold values can be much lower still, as Si₃N₄'s was at 100 K.", "at_300_k_w_per_m_k": 0.993, "along_x_y_and_z_at_300_k_w_per_m_k": [0.988, 0.922, 1.07], "by_temperature_w_per_m_k": {"100 K": 0.452, "150 K": 0.658, "200 K": 0.809, "250 K": 0.917, "300 K": 0.993, "400 K": 1.09, "500 K": 1.14, "600 K": 1.17}}, "dielectric_response": {"method": "Perturbation theory in r²SCAN+rVV10 by our DFT code, on a shifted 2×2×2 mesh, with the ions' part from the harmonic modes at Γ. One soft mode can dominate that part in a cell.", "known_error": "These weren't themselves checked against measurements. In 356 oxide cells both constants were a median 2% above those of a method in VASP, whose static constant erred by about 25% against measured oxides. That one was 1.6 to 1.8 times too high for five of nine films with much La or Zr, and only 0.4 to 0.6 of the four highest measured constants, those of Nb₂O₅, SrTa₂O₆, LaLuO₃ and a bismuth borate.", "electronic_dielectric_constant": 4.32, "static_dielectric_constant": 21.6, "mean_born_charges_e": {"Al": 3.01, "Hf": 4.93, "O": -2.45, "Sc": 3.78, "Zr": 5.12}}, "notes_on_the_results": {"remarks": ["1 of the 6 melts showed Bragg peaks at first, and ended amorphous only when cooled again, faster."]}, "run_times": ["r²SCAN+rVV10 relaxation, perturbation theory with a field and Allen–Feldman sums in our DFT code (98 atoms): 596 s on 16 vCPUs (AMD EPYC)."]}